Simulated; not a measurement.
{"formula": "LiAlSi2O6", "space_group": "C2/c", "property": "point defect", "of": {"defect": "interstitial H"}, "method": {"name": "r²SCAN supercell at one k-point, searched from several starting structures in PBEsol, corrected for its size, and set against HSE06's band edges", "program": "VASP 6.6.1, with our DFT code for the band edges and the permittivity, and pydefect 0.10.1 for the correction", "known_error": "Hydrogen's levels were 0.07 eV from measured ones on average in eight semiconductors, though in wide gaps it came out deep where a shallow state is also seen; formation energies were 0.5 eV off for Schottky and Frenkel pairs, nearly all in halides, and a like calculation of neutral oxygen vacancies was 0.8 eV off."}, "notes": ["Charges from +1 to −1 were calculated, in a supercell of 80 atoms whose images lie 9.5 Å apart. There, at one mean-value k-point, away from Γ, VASP relaxed eleven defect structures with PBEsol, and then, with r²SCAN, the best at each charge that the defect held. A relaxation stops, often at its first step in the second functional, once it is predicted to gain under 4 meV more in the first or 8 meV in the second, and that gain is counted. One that runs out of steps may have up to 50 meV left. The size correction (after Kumagai and Oba) uses a static permittivity of 7.0 to 13.4 by axis.", "Only its likeliest places were calculated, so a lower one may have been missed. Only the nearest neighbours are listed, so longer bonds may be left out. HSE06 often makes so wide a gap too narrow, by a few tenths of an eV or, in the widest, by over 2 eV, so levels may lie further from one edge or both than is given, and one just inside the true gap may be missed. The edges' error also passes into the formation energies of charged states, and of those with a shallow or localised carrier.", "The remaining notes are on the crystal's structure and ground state.", "The gap in r²SCAN is typically 20 to 30% too narrow, by our tests."], "structure": {"cell": {"a": 9.495, "b": 8.388, "c": 5.221, "beta": 110.42}, "sites": [["Li", "4e", 0, 0.2284, 0.25], ["Al", "4e", 0, 0.5929, 0.25], ["Si", "8f", 0.2061, 0.0937, 0.7416], ["O", "8f", 0.1095, 0.4171, 0.1416], ["O", "8f", 0.1348, 0.2673, 0.6997], ["O", "8f", 0.1441, 0.0158, 0.4367]], "relaxed_in": "r²SCAN", "starting_structure": "a measured one from the Crystallography Open Database"}, "values": {"host_band_gap_eV": 7.54, "stable_charges": [1, -1], "transition_levels": [{"charges": "+1/-1", "above_valence_band_eV": 4.89, "below_conduction_band_eV": 2.65}], "formation_energy_with_fermi_level_at_valence_band_top_eV": {"+1": -2.14, "-1": 7.63}, "formation_energy_with_fermi_level_in_mid_gap_eV": 1.63, "growth_for_these_energies": {"favours_the_defect": "most", "chemical_potentials_from_elements_at_0_K_eV": {"H": -0.71}, "in_equilibrium_with": ["H₂ gas at 1000 K and 1 bar"]}}, "ground_state": {"method": "r²SCAN", "program": "our DFT code", "energy_above_hull_meV_per_atom": 7, "magnetic_order": "none"}, "notes_on_the_results": {"notes": ["Aligned by the mean electrostatic potential, HSE06's valence-band top lies 0.88 eV below r²SCAN's, and its conduction-band bottom 0.20 eV above r²SCAN's, whose gap is 6.46 eV with the supercell's settings. Unless it is said below, a deep level stays put while those edges move, so its depth changes by that edge's shift.", "The level (+1/−1) takes more than one electron at once (negative U), and there the charge 0 lies 1.19 eV higher.", "At a charge of +1, it has 1 O at 1.01 Å. At a charge of −1, it has 1 Si at 1.52 Å.", "With the Fermi level at the valence-band top, the formation energy is 3.93 eV at a charge of 0. By these runs that charge is never stable.", "H₂ is taken as no richer than at 1000 K and 1 bar, and all else is at 0 K. Steam and hydrogen's other gaseous compounds are counted only as solids at 0 K, so in a crystal that hydrogen reduces easily the true formation energy is higher. With the Fermi level less than 2.14 eV above the valence-band top its energy is below zero, so it would form until it had pushed the Fermi level back."]}, "run_times": {"this_property": ["Our DFT code, r²SCAN single point (20 atoms, 48 k-points): 7 s on 4 vCPUs (AMD EPYC).", "Our DFT code, HSE06 single point with band energies (20 atoms, 30 k-points, bands at 1 k-point): 32 s on 16 vCPUs (AMD EPYC).", "Our DFT code, r²SCAN single point with band energies (20 atoms, 96 k-points, bands at 4 k-points): 13 s on 4 vCPUs (AMD EPYC).", "Our DFT code, r²SCAN DFPT Γ-point phonons, permittivity and Born charges with their ground state (20 atoms, 48 k-points, further k-points of its own for the field's response): 26 s on 16 vCPUs (AMD EPYC).", "pydefect, finite-size charge corrections, 11 runs: 2 to 3 s each on 4 vCPUs (AMD EPYC), summing to 24 s.", "Its runs, timed or not, include those on the perfect crystal, and any on an element, but not those behind its hull of competing phases."]}}